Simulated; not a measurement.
{"formula": "MgTi3V5O16", "space_group": "P1", "property": "relaxed structure and formation energy", "method": {"name": "r²SCAN+U (U = 1.4 eV on Ti and 1 eV on V)", "program": "dft", "known_error": "On oxides and halides with a U in our tests, it missed measured formation enthalpies by 0.03 eV per atom and volumes by 1% on average. Its competing phases and elements may have used any of our builds. Put on one zero, their energies agreed within 0.13 meV per atom in nine of ten, but about one magnetic run in fifty ended in another state."}, "notes": ["A learned potential took the relaxation's first steps, and DFT finished it. No distortion of lower symmetry was looked for, except any that an order of spins or orbitals brings, so the crystal may be unstable against one.", "The hull is built from a list of measured and predicted phases of these elements, in the same method. Most of those were relaxed by a learned potential and then loosely by DFT, which in a few left the potential's cell as it was.", "The energies of the metals with a U, and of O₂, F₂ and Cl₂, each have a shift that is fitted to measured formation enthalpies.", "A label such as Ti1 counts that element's sites, in the structure's order.", "The formation energy is relative to hcp Mg, Ti's fitted energy, V's fitted energy and O₂'s fitted energy.", "In our tests on oxides, the gap in r²SCAN with a U missed measured ones by 0.5 eV on average, and was about as often too wide as too narrow.", "r²SCAN+U can choose the wrong magnetic order, or give one to a crystal that really has none."], "caution": "Some of these results are doubtful; see the notes after them.", "structure": {"cell": {"a": 5.869, "b": 5.873, "c": 9.104, "alpha": 90.95, "beta": 89.69, "gamma": 119.61}, "sites": [["Mg", "1a", 0.0007, 0.0003, 0.0042], ["Ti", "1a", 0.3284, 0.161, 0.6688], ["Ti", "1a", 0.504, 0.5095, 0.17], ["Ti", "1a", 0.8081, 0.6731, 0.6619], ["V", "1a", 0.0014, 0.0165, 0.406], ["V", "1a", 0.3131, 0.6647, 0.8873], ["V", "1a", 0.5003, 0.0123, 0.1881], ["V", "1a", 0.8249, 0.1673, 0.6838], ["V", "1a", 0.9998, 0.5095, 0.19], ["O", "1a", 0.0018, 0.9935, 0.7923], ["O", "1a", 0.0159, 0.5081, 0.7907], ["O", "1a", 0.1371, 0.8581, 0.5476], ["O", "1a", 0.1374, 0.2855, 0.5524], ["O", "1a", 0.1889, 0.3775, 0.0481], ["O", "1a", 0.1913, 0.814, 0.0514], ["O", "1a", 0.3356, 0.1611, 0.2795], ["O", "1a", 0.3435, 0.6688, 0.2832], ["O", "1a", 0.4918, 0.9924, 0.786], ["O", "1a", 0.4935, 0.5116, 0.7852], ["O", "1a", 0.625, 0.8142, 0.0481], ["O", "1a", 0.6583, 0.339, 0.5728], ["O", "1a", 0.674, 0.3339, 0.0762], ["O", "1a", 0.7035, 0.8602, 0.5494], ["O", "1a", 0.8489, 0.6806, 0.2788], ["O", "1a", 0.8467, 0.1687, 0.2774]], "relaxed_in": "r²SCAN+U (U = 1.4 eV on Ti and 1 eV on V)", "before_relaxation": {"source": "a calculated one from the Alexandria database", "space_group": "P1", "cell": {"a": 5.937, "b": 5.946, "c": 9.316, "alpha": 90.66, "beta": 90.01, "gamma": 119.67}, "sites": [["Mg", "1a", 0, 0, 0], ["Ti", "1a", 0.3238, 0.1526, 0.666], ["Ti", "1a", 0.4999, 0.5013, 0.177], ["Ti", "1a", 0.7996, 0.6703, 0.6645], ["V", "1a", 0.0017, 0.0109, 0.4061], ["V", "1a", 0.3168, 0.6662, 0.8873], ["V", "1a", 0.5062, 0.0097, 0.1809], ["V", "1a", 0.8282, 0.1686, 0.6835], ["V", "1a", 0.9996, 0.507, 0.184], ["O", "1a", 0.0037, 0.9925, 0.7913], ["O", "1a", 0.017, 0.5108, 0.7909], ["O", "1a", 0.1375, 0.8552, 0.5496], ["O", "1a", 0.1402, 0.2842, 0.5534], ["O", "1a", 0.188, 0.3776, 0.0487], ["O", "1a", 0.1896, 0.8146, 0.0503], ["O", "1a", 0.3403, 0.1657, 0.2756], ["O", "1a", 0.3442, 0.6693, 0.2809], ["O", "1a", 0.4906, 0.9924, 0.7865], ["O", "1a", 0.4957, 0.5144, 0.7861], ["O", "1a", 0.624, 0.8168, 0.0483], ["O", "1a", 0.656, 0.3404, 0.5756], ["O", "1a", 0.6719, 0.3366, 0.0739], ["O", "1a", 0.7014, 0.8554, 0.5503], ["O", "1a", 0.8464, 0.6766, 0.2762], ["O", "1a", 0.847, 0.1695, 0.2741]]}}, "values": {"formation_energy_eV_per_atom": -2.763, "energy_above_hull_meV_per_atom": 80, "band_gap_eV": 0.25, "gap_is_direct": false, "least_direct_gap_eV": 0.41, "density_g_per_cm3": 4.13, "volume_Å3_per_atom": 10.91, "magnetic_order": "ferromagnetic", "kind_of_order_is_decided_in_this_method": true, "net_moment_μB_per_formula_unit": 7.0, "dimensions_of_bonding": 3, "is_polar": true, "nearest_neighbours_Å": {"V–O": 1.75, "Ti–O": 1.83, "Mg–O": 1.93}, "neighbours": {"Mg": "4 O (1 at 1.93, 2 at 1.96 and 1 at 1.97 Å) [MgO₄, with angles of 102, 115 and 116°]", "Ti1, Ti2 and Ti3": "6 O at 1.83 to 2.24 Å [TiO₆ octahedron, uneven bonds, angles 79 to 105°]", "V1, V2 and V4": "6 O at 1.75 to 2.16 Å [VO₆ octahedron, uneven bonds, angles 75 to 103°]", "V3 and V5": "6 O at 1.79 to 2.07 Å [VO₆ octahedron, uneven bonds, angles 77 to 107°]", "O1": "1 Mg at 1.93 Å, 2 Ti at 2.01 and 2.02 Å and 1 V at 2.05 Å", "O2, O7 and O15": "2 V (1 at 1.75 to 1.81 and 1 at 1.98 to 2.06 Å) and 1 Ti at 2.02 to 2.24 Å", "O3, O10 and O12": "2 Ti at 1.88 to 2.07 Å and 1 V at 1.92 to 2.00 Å", "O4, O8, O13 and O14": "2 V at 1.90 to 2.01 Å and 1 Ti at 1.83 to 1.94 Å", "O5 and O11": "1 Ti at 1.93 to 1.96 Å, 1 Mg at 1.96 Å and 2 V at 2.07 to 2.16 Å", "O6": "1 Mg at 1.97 Å and 3 V (2 at 2.02 and 1 at 2.03 Å)", "O9": "2 V at 1.93 and 1.94 Å and 1 Ti at 2.01 Å", "O16": "3 V (1 at 1.93, 1 at 1.95 and 1 at 1.96 Å)"}, "shortest_distances_of_other_pairs_Å": {"Ti–V": 2.86, "Ti–Ti": 2.93, "V–V": 2.94, "Mg–Ti": 3.3, "Mg–V": 3.36}, "lowest_mixture_of_other_formulas": [{"formula": "V3O5", "space_group": "P-1", "share_of_atoms": 0.373, "formation_energy_eV_per_atom": -2.519, "structure_is_from": "the Materials Project"}, {"formula": "TiO2", "space_group": "I4_1/amd", "share_of_atoms": 0.36, "formation_energy_eV_per_atom": -3.301, "structure_is_from": "the Materials Project"}, {"formula": "Mg3V2O8", "space_group": "Cmce", "share_of_atoms": 0.173, "formation_energy_eV_per_atom": -2.774, "structure_is_from": "the Materials Project"}, {"formula": "V5O9", "space_group": "P-1", "share_of_atoms": 0.093, "formation_energy_eV_per_atom": -2.498}], "energy_above_that_mixture_meV_per_atom": 80}, "notes_on_the_results": {"notes": ["Through its 4 O, Mg shares corners with 4 Ti and 8 V. Through their 6 O, Ti1 and Ti3 each share edges with 2 Ti and 3 V, and corners with 1 Mg and 2 V. Through its 6 O, Ti2 shares edges with 5 V, and corners with 2 Mg and 2 V. Through its 6 O, each V shares edges with 1 to 4 Ti and 1 to 3 V, and corners with 0 to 3 Mg, 0 to 4 Ti and 2 to 4 V (V–O–V 130 to 133°).", "The TiO₂ in the mixture lies 8 meV per atom below its usual form, which is in space group P4_2/mnm (COD 9001681).", "No other structure of this formula was found to lie lower.", "Occupations of the d shells' natural orbitals, out of 1 for each spin, with U = 1.4 eV on Ti and 1 eV on V: Ti1, majority 0.31, 0.29, 0.18 × 2, 0.17 and minority 0.29 × 2, 0.17, 0.15, 0.14; Ti2, majority 0.31, 0.29, 0.19, 0.16 × 2 and minority 0.31, 0.29, 0.17, 0.15, 0.14; Ti3, majority 0.31, 0.30, 0.20, 0.17, 0.16 and minority 0.29 × 2, 0.19, 0.15 × 2; V1, majority 0.93, 0.86, 0.31, 0.24, 0.17 and minority 0.25, 0.22, 0.11, 0.08, 0.07. Other sites are left out.", "The electrons with a U may settle in several states, and this is the lowest that a search found in this cell.", "The band gap is indirect, from the zone-boundary point k = (0.5, −0.5, 0.5) to the zone-boundary point k = (0, 0, 0.5). Both edges of the gap belong to the majority spin. The least direct gap within one spin lies at a point near k = (−0.37, 0.2, 0.47). Here k is in the reciprocal axes of the conventional cell."]}, "run_times": {"relaxation_and_ground_state": ["The learned potential PET-OMat, first guess at the structure, which DFT may not use (25 atoms): 16 s on 4 vCPUs (AMD EPYC).", "r²SCAN+U single point, 56 runs: from 12 s (25 atoms, 24 k-points, spin-polarised, light settings) to 1.8 min (50 atoms, 40 k-points, spin-polarised, light settings) on 16 vCPUs, summing to 45 min.", "r²SCAN+U search for the lowest filling of the orbitals, 2 runs (25 atoms, 12 k-points, spin-polarised, light settings): 31 s to 4.9 min each on 4 vCPUs.", "r²SCAN+U relaxation, 7 runs (spin-polarised): from 90 s (25 atoms, 168 k-points, 2 steps) to 4.9 min (25 atoms, 168 k-points, 10 steps) on 16 vCPUs (AMD EPYC), summing to 21 min.", "r²SCAN+U single point (25 atoms, 24 k-points, spin-polarised, light settings): 27 s on 16 vCPUs (AMD EPYC).", "r²SCAN+U single point with band energies, 2 runs (25 atoms, 168 k-points, spin-polarised): 71 s (bands at 67 k-points) and 1.8 min (bands at 267 k-points) on 16 vCPUs (AMD EPYC).", "Together these used 19 vCPU-hours."]}}